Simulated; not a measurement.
{"material": "amorphous Ti₀.₆B₀.₄O₁.₃₁N₀.₃₃ on GaN", "family": "amorphous insulators on GaN and silicon carbide", "design": {"channel": "GaN", "host": "Ti", "guest": "B", "share": 0.4, "nitrogen": 0.2}, "what": "one periodic stack of amorphous Ti₀.₆B₀.₄O₁.₃₁N₀.₃₃ and GaN(0001), with two interfaces", "formula": "Ga120Ti28B19H18N137O68", "method": "Quenched from the melt with the learned potential PET-MAD, and partly relaxed in r²SCAN with the channel's inner planes held. The barriers use this stack's line-up, HSE06 edges for the channel, and dielectric-dependent PBE0 edges for the vibrating glass. The channel is two mirrored halves, whose backs are capped with hydrogen and face each other across a gap.", "check_against_measurements": {"summary": "Barriers for holes were compared with 18 photoemission values from three groups, mostly of simple oxides on GaN. A change of insulator within one group's values was 0.63 eV off, against 1.03 eV for predicting no change, but among the metal oxides alone it was hardly better than predicting no change. Barriers for electrons failed the same check (1.6 eV off, no better than no change), and oxynitrides, the interface's own dipole and the other properties are unchecked.", "properties": {"barrier for holes": {"bar": "missed, with an error in a change of 0.63 eV, where 0.5 was allowed and predicting no change gives 1.03", "least_change_taken_as_resolved": "0.65 eV"}}, "failed": {"barrier for electrons": "an error in a change of 1.63 eV, against a bar of 0.50 and 1.60 for predicting no change"}}, "known_limit": "Against 12 measured cases on GaN and SiC, ten of this method's conduction edges were within about 0.8 eV, as often high as low. MgO's was about 3 eV too low, and that of an oxide of Al and Ti 1.5 eV too high. So a change in the barrier for electrons between insulators was no better than predicting none.", "caveats": ["By our own rule, a cell is partly crystallised if its cations' strongest Bragg peak is over half a perfect crystal's. Glassy ones have 0.15 to 0.4 of it, and some lie between.", "The hybrid's gaps of these glasses can miss those of real films by about 2 eV either way. Silica's is 9.9 eV against a measured 8.9 (Afanas'ev and Stesmans, 2000), and MgO's barriers on GaN are 2.3 eV for holes and 0.1 for electrons, against a measured 1.2 and 2.8 (Supardan and colleagues, 2019)."], "against_photoemission": "This very pair wasn't compared. In the check's TiO₂ on GaN, the insulator's conduction edge over the channel's valence edge is 0.53 eV above one group's measured value, and the barrier for holes is 0.34 eV above one group's measured value. Nitrogen moves the valence edge, and this design may miss by another amount.", "quench_ps": 14.1, "partly_crystallised": false, "strongest_bragg_peak_of_the_cations": 0.174, "barriers_ev": {"electrons": 0.368, "holes": 0.795}, "r2scan_gap_at_one_k_point_ev": 1.256, "largest_force_left_ev_angstrom": 0.076, "structure_from_learned_potential": {"lattice_angstrom": [[9.567, 5.524, 0.0], [-9.567, 5.524, 0.0], [0.0, 0.0, 47.172]], "sites_fractional": [["Ga", 0.9995, 0.5028, 0.5936], ["Ga", 0.1668, 0.8361, 0.594], ["Ga", 0.002, 0.9991, 0.5914], ["Ga", 0.1647, 0.3384, 0.5904], ["Ga", 0.3339, 0.6651, 0.5933], ["Ga", 0.3402, 0.1611, 0.5958], ["Ga", 0.4894, 0.491, 0.5976], ["Ga", 0.6693, 0.833, 0.5941], ["Ga", 0.5007, 0.9943, 0.593], ["Ga", 0.672, 0.3295, 0.5941], ["Ga", 0.8427, 0.6689, 0.595], ["Ga", 0.8332, 0.1628, 0.5939], ["N", 0.1671, 0.6683, 0.5815], ["N", 0.3369, 0.998, 0.5803], ["N", 0.1737, 0.1689, 0.5821], ["N", 0.336, 0.5023, 0.5793], ["N", 0.5027, 0.831, 0.5802], ["N", 0.5034, 0.3322, 0.5826], ["N", 0.6654, 0.6603, 0.5844], ["N", 0.8344, 0.9986, 0.5802], ["N", 0.666, 0.1594, 0.5802], ["N", 0.8322, 0.4994, 0.5804], ["N", 0.0019, 0.8353, 0.5781], ["N", 0.9946, 0.3337, 0.5799], ["Ga", 0.1666, 0.6673, 0.5397], ["Ga", 0.3336, 0.9998, 0.5394], ["Ga", 0.1684, 0.1665, 0.5397], ["Ga", 0.3351, 0.5013, 0.5388], ["Ga", 0.5006, 0.8334, 0.5392], ["Ga", 0.5006, 0.3337, 0.5406], ["Ga", 0.6664, 0.665, 0.5411], ["Ga", 0.833, 0.9998, 0.5391], ["Ga", 0.6665, 0.1657, 0.5393], ["Ga", 0.8331, 0.5002, 0.5395], ["Ga", 0.0, 0.8329, 0.5383], ["Ga", 0.9983, 0.3335, 0.5389], ["N", 0.0, 0.5, 0.5262], ["N", 0.1667, 0.8333, 0.5262], ["N", 0.0, 0.0, 0.5262], ["N", 0.1667, 0.3333, 0.5262], ["N", 0.3333, 0.6667, 0.5262], ["N", 0.3333, 0.1667, 0.5262], ["N", 0.5, 0.5, 0.5262], ["N", 0.6667, 0.8333, 0.5262], ["N", 0.5, 0.0, 0.5262], ["N", 0.6667, 0.3333, 0.5262], ["N", 0.8333, 0.6667, 0.5262], ["N", 0.8333, 0.1667, 0.5262], ["Ga", 0.0, 0.5, 0.4847], ["Ga", 0.1667, 0.8333, 0.4847], ["Ga", 0.0, 0.0, 0.4847], ["Ga", 0.1667, 0.3333, 0.4847], ["Ga", 0.3333, 0.6667, 0.4847], ["Ga", 0.3333, 0.1667, 0.4847], ["Ga", 0.5, 0.5, 0.4847], ["Ga", 0.6667, 0.8333, 0.4847], ["Ga", 0.5, 0.0, 0.4847], ["Ga", 0.6667, 0.3333, 0.4847], ["Ga", 0.8333, 0.6667, 0.4847], ["Ga", 0.8333, 0.1667, 0.4847], ["N", 0.1667, 0.6667, 0.4711], ["N", 0.3333, 1.0, 0.4711], ["N", 0.1667, 0.1667, 0.4711], ["N", 0.3333, 0.5, 0.4711], ["N", 0.5, 0.8333, 0.4711], ["N", 0.5, 0.3333, 0.4711], ["N", 0.6667, 0.6667, 0.4711], ["N", 0.8333, 1.0, 0.4711], ["N", 0.6667, 0.1667, 0.4711], ["N", 0.8333, 0.5, 0.4711], ["N", 0.0, 0.8333, 0.4711], ["N", 1.0, 0.3333, 0.4711], ["Ga", 0.1667, 0.6667, 0.4296], ["Ga", 0.3333, 1.0, 0.4296], ["Ga", 0.1667, 0.1667, 0.4296], ["Ga", 0.3333, 0.5, 0.4296], ["Ga", 0.5, 0.8333, 0.4296], ["Ga", 0.5, 0.3333, 0.4296], ["Ga", 0.6667, 0.6667, 0.4296], ["Ga", 0.8333, 1.0, 0.4296], ["Ga", 0.6667, 0.1667, 0.4296], ["Ga", 0.8333, 0.5, 0.4296], ["Ga", 0.0, 0.8333, 0.4296], ["Ga", 1.0, 0.3333, 0.4296], ["N", 0.0, 0.5, 0.4161], ["N", 0.1667, 0.8333, 0.4161], ["N", 0.0, 0.0, 0.4161], ["N", 0.1667, 0.3333, 0.4161], ["N", 0.3333, 0.6667, 0.4161], ["N", 0.3333, 0.1667, 0.4161], ["N", 0.5, 0.5, 0.4161], ["N", 0.6667, 0.8333, 0.4161], ["N", 0.5, 0.0, 0.4161], ["N", 0.6667, 0.3333, 0.4161], ["N", 0.8333, 0.6667, 0.4161], ["N", 0.8333, 0.1667, 0.4161], ["Ga", 0.0, 0.5, 0.3746], ["Ga", 0.1667, 0.8333, 0.3746], ["Ga", 0.0, 0.0, 0.3746], ["Ga", 0.1667, 0.3333, 0.3746], ["Ga", 0.3333, 0.6667, 0.3746], ["Ga", 0.3333, 0.1667, 0.3746], ["Ga", 0.5, 0.5, 0.3746], ["Ga", 0.6667, 0.8333, 0.3746], ["Ga", 0.5, 0.0, 0.3746], ["Ga", 0.6667, 0.3333, 0.3746], ["Ga", 0.8333, 0.6667, 0.3746], ["Ga", 0.8333, 0.1667, 0.3746], ["N", 0.1667, 0.6667, 0.361], ["N", 0.3333, 1.0, 0.361], ["N", 0.1667, 0.1667, 0.361], ["N", 0.3333, 0.5, 0.361], ["N", 0.5, 0.8333, 0.361], ["N", 0.5, 0.3333, 0.361], ["N", 0.6667, 0.6667, 0.361], ["N", 0.8333, 1.0, 0.361], ["N", 0.6667, 0.1667, 0.361], ["N", 0.8333, 0.5, 0.361], ["N", 0.0, 0.8333, 0.361], ["N", 1.0, 0.3333, 0.361], ["H", 0.3333, 1.0, 0.3394], ["H", 0.1667, 0.1667, 0.3394], ["H", 0.3333, 0.5, 0.3394], ["H", 0.5, 0.8333, 0.3394], ["H", 0.6667, 0.6667, 0.3394], ["H", 0.6667, 0.1667, 0.3394], ["H", 0.8333, 0.5, 0.3394], ["H", 0.0, 0.8333, 0.3394], ["H", 1.0, 0.3333, 0.3394], ["Ga", 0.9999, 0.5006, 0.9995], ["Ga", 0.1698, 0.8333, 0.0064], ["Ga", 0.0024, 0.0068, 0.9991], ["Ga", 0.1709, 0.338, 0.9995], ["Ga", 0.3345, 0.66, 0.9989], ["Ga", 0.334, 0.1723, 0.9962], ["Ga", 0.4979, 0.4993, 0.005], ["Ga", 0.6684, 0.8273, 0.9976], ["Ga", 0.5016, 0.991, 0.9971], ["Ga", 0.6641, 0.3343, 0.0011], ["Ga", 0.834, 0.6698, 0.0049], ["Ga", 0.8328, 0.1672, 0.9993], ["N", 0.1687, 0.666, 0.0137], ["N", 0.3377, 0.0031, 0.0109], ["N", 0.1701, 0.1696, 0.0132], ["N", 0.3305, 0.4988, 0.016], ["N", 0.5014, 0.8278, 0.0133], ["N", 0.4975, 0.3283, 0.0146], ["N", 0.667, 0.6666, 0.0159], ["N", 0.831, 0.9973, 0.0127], ["N", 0.663, 0.1642, 0.0117], ["N", 0.8331, 0.5002, 0.0146], ["N", 0.0049, 0.8396, 0.0137], ["N", 0.9987, 0.335, 0.0138], ["Ga", 0.1672, 0.6646, 0.0555], ["Ga", 0.3368, 0.0034, 0.0545], ["Ga", 0.168, 0.1679, 0.0543], ["Ga", 0.3318, 0.4997, 0.0561], ["Ga", 0.5005, 0.8321, 0.0542], ["Ga", 0.4993, 0.3317, 0.0554], ["Ga", 0.666, 0.6677, 0.0563], ["Ga", 0.8323, 0.9991, 0.0543], ["Ga", 0.6664, 0.1658, 0.0542], ["Ga", 0.8334, 0.499, 0.0556], ["Ga", 0.0003, 0.8355, 0.056], ["Ga", 1.0, 0.3332, 0.0547], ["N", 0.0, 0.5, 0.0686], ["N", 0.1667, 0.8333, 0.0686], ["N", 0.0, 0.0, 0.0686], ["N", 0.1667, 0.3333, 0.0686], ["N", 0.3333, 0.6667, 0.0686], ["N", 0.3333, 0.1667, 0.0686], ["N", 0.5, 0.5, 0.0686], ["N", 0.6667, 0.8333, 0.0686], ["N", 0.5, 0.0, 0.0686], ["N", 0.6667, 0.3333, 0.0686], ["N", 0.8333, 0.6667, 0.0686], ["N", 0.8333, 0.1667, 0.0686], ["Ga", 0.0, 0.5, 0.1101], ["Ga", 0.1667, 0.8333, 0.1101], ["Ga", 0.0, 0.0, 0.1101], ["Ga", 0.1667, 0.3333, 0.1101], ["Ga", 0.3333, 0.6667, 0.1101], ["Ga", 0.3333, 0.1667, 0.1101], ["Ga", 0.5, 0.5, 0.1101], ["Ga", 0.6667, 0.8333, 0.1101], ["Ga", 0.5, 0.0, 0.1101], ["Ga", 0.6667, 0.3333, 0.1101], ["Ga", 0.8333, 0.6667, 0.1101], ["Ga", 0.8333, 0.1667, 0.1101], ["N", 0.1667, 0.6667, 0.1237], ["N", 0.3333, 1.0, 0.1237], ["N", 0.1667, 0.1667, 0.1237], ["N", 0.3333, 0.5, 0.1237], ["N", 0.5, 0.8333, 0.1237], ["N", 0.5, 0.3333, 0.1237], ["N", 0.6667, 0.6667, 0.1237], ["N", 0.8333, 1.0, 0.1237], ["N", 0.6667, 0.1667, 0.1237], ["N", 0.8333, 0.5, 0.1237], ["N", 0.0, 0.8333, 0.1237], ["N", 1.0, 0.3333, 0.1237], ["Ga", 0.1667, 0.6667, 0.1652], ["Ga", 0.3333, 1.0, 0.1652], ["Ga", 0.1667, 0.1667, 0.1652], ["Ga", 0.3333, 0.5, 0.1652], ["Ga", 0.5, 0.8333, 0.1652], ["Ga", 0.5, 0.3333, 0.1652], ["Ga", 0.6667, 0.6667, 0.1652], ["Ga", 0.8333, 1.0, 0.1652], ["Ga", 0.6667, 0.1667, 0.1652], ["Ga", 0.8333, 0.5, 0.1652], ["Ga", 0.0, 0.8333, 0.1652], ["Ga", 1.0, 0.3333, 0.1652], ["N", 0.0, 0.5, 0.1787], ["N", 0.1667, 0.8333, 0.1787], ["N", 0.0, 0.0, 0.1787], ["N", 0.1667, 0.3333, 0.1787], ["N", 0.3333, 0.6667, 0.1787], ["N", 0.3333, 0.1667, 0.1787], ["N", 0.5, 0.5, 0.1787], ["N", 0.6667, 0.8333, 0.1787], ["N", 0.5, 0.0, 0.1787], ["N", 0.6667, 0.3333, 0.1787], ["N", 0.8333, 0.6667, 0.1787], ["N", 0.8333, 0.1667, 0.1787], ["Ga", 0.0, 0.5, 0.2202], ["Ga", 0.1667, 0.8333, 0.2202], ["Ga", 0.0, 0.0, 0.2202], ["Ga", 0.1667, 0.3333, 0.2202], ["Ga", 0.3333, 0.6667, 0.2202], ["Ga", 0.3333, 0.1667, 0.2202], ["Ga", 0.5, 0.5, 0.2202], ["Ga", 0.6667, 0.8333, 0.2202], ["Ga", 0.5, 0.0, 0.2202], ["Ga", 0.6667, 0.3333, 0.2202], ["Ga", 0.8333, 0.6667, 0.2202], ["Ga", 0.8333, 0.1667, 0.2202], ["N", 0.1667, 0.6667, 0.2338], ["N", 0.3333, 1.0, 0.2338], ["N", 0.1667, 0.1667, 0.2338], ["N", 0.3333, 0.5, 0.2338], ["N", 0.5, 0.8333, 0.2338], ["N", 0.5, 0.3333, 0.2338], ["N", 0.6667, 0.6667, 0.2338], ["N", 0.8333, 1.0, 0.2338], ["N", 0.6667, 0.1667, 0.2338], ["N", 0.8333, 0.5, 0.2338], ["N", 0.0, 0.8333, 0.2338], ["N", 1.0, 0.3333, 0.2338], ["H", 0.3333, 1.0, 0.2554], ["H", 0.1667, 0.1667, 0.2554], ["H", 0.3333, 0.5, 0.2554], ["H", 0.5, 0.8333, 0.2554], ["H", 0.6667, 0.6667, 0.2554], ["H", 0.6667, 0.1667, 0.2554], ["H", 0.8333, 0.5, 0.2554], ["H", 0.0, 0.8333, 0.2554], ["H", 1.0, 0.3333, 0.2554], ["O", 0.6862, 0.501, 0.7694], ["N", 0.3192, 0.6314, 0.9589], ["O", 0.7255, 0.3318, 0.8552], ["O", 0.4774, 0.4835, 0.9671], ["N", 0.3776, 0.5334, 0.7471], ["O", 0.9827, 0.9586, 0.6307], ["O", 0.5099, 0.819, 0.7347], ["B", 0.0296, 0.8596, 0.6334], ["Ti", 0.3927, 0.2982, 0.887], ["N", 0.2476, 0.7442, 0.7455], ["Ti", 0.8525, 0.4756, 0.8749], ["O", 0.2013, 0.7269, 0.8149], ["B", 0.1284, 0.2101, 0.8947], ["O", 0.1107, 0.4817, 0.784], ["O", 0.7422, 0.624, 0.7124], ["N", 0.1081, 0.4943, 0.7227], ["B", 0.1624, 0.411, 0.8001], ["O", 0.3462, 0.6923, 0.6316], ["O", 0.7191, 0.028, 0.7693], ["Ti", 0.3379, 0.3749, 0.7254], ["Ti", 0.0816, 0.5805, 0.754], ["B", 0.6756, 0.779, 0.6552], ["Ti", 0.6229, 0.1639, 0.7037], ["Ti", 0.8337, 0.8077, 0.7003], ["O", 0.0027, 0.2847, 0.677], ["O", 0.2321, 0.1067, 0.7988], ["O", 0.5236, 0.8245, 0.8434], ["Ti", 0.7487, 0.479, 0.6926], ["O", 0.2177, 0.0248, 0.6942], ["O", 0.6597, 0.8528, 0.6332], ["O", 0.4944, 0.9878, 0.6341], ["O", 0.4835, 0.1096, 0.6752], ["N", 0.4071, 0.4362, 0.6352], ["O", 0.4194, 0.327, 0.6937], ["B", 0.7183, 0.6314, 0.8569], ["Ti", 0.1899, 0.1439, 0.7647], ["B", 0.2631, 0.1602, 0.9341], ["Ti", 0.6155, 0.9378, 0.813], ["B", 0.6319, 0.9014, 0.7195], ["O", 0.8473, 0.1765, 0.9604], ["O", 0.3372, 0.9636, 0.8316], ["O", 0.8604, 0.2039, 0.7362], ["Ti", 0.5901, 0.2771, 0.7605], ["N", 0.7679, 0.2976, 0.6844], ["N", 0.7379, 0.2602, 0.7719], ["Ti", 0.313, 0.6302, 0.7184], ["Ti", 0.0675, 0.5398, 0.8253], ["N", 0.2168, 0.1581, 0.907], ["B", 0.7773, 0.1664, 0.7601], ["N", 0.9749, 0.5357, 0.9614], ["N", 0.1553, 0.3595, 0.9602], ["O", 0.1584, 0.3701, 0.6283], ["O", 0.921, 0.5952, 0.7503], ["Ti", 0.8118, 0.5258, 0.9464], ["Ti", 0.4852, 0.5054, 0.6704], ["B", 0.2563, 0.3448, 0.6401], ["O", 0.7036, 0.8288, 0.7984], ["O", 0.0162, 0.0461, 0.9609], ["N", 0.654, 0.7756, 0.9579], ["O", 0.4958, 0.0795, 0.7421], ["Ti", 0.5057, 0.4055, 0.9381], ["N", 0.5545, 0.7043, 0.6725], ["O", 0.4837, 0.7754, 0.905], ["O", 0.5388, 0.241, 0.8019], ["Ti", 0.6644, 0.6354, 0.7945], ["O", 0.6361, 0.3306, 0.7224], ["Ti", 0.4583, 0.7998, 0.6578], ["O", 0.0041, 0.8439, 0.7116], ["O", 0.5251, 0.2931, 0.9056], ["O", 0.9845, 0.5078, 0.634], ["Ti", 0.3256, 0.1694, 0.6718], ["O", 0.8986, 0.4809, 0.9145], ["B", 0.9511, 0.6046, 0.6467], ["O", 0.4007, 0.2622, 0.8487], ["Ti", 0.8158, 0.9199, 0.7662], ["Ti", 0.0214, 0.3028, 0.7153], ["B", 0.8132, 0.6097, 0.759], ["O", 0.7227, 0.6141, 0.8278], ["O", 0.328, 0.4907, 0.6944], ["O", 0.6834, 0.5913, 0.9292], ["O", 0.4769, 0.5442, 0.7945], ["O", 0.3195, 0.5363, 0.8626], ["O", 0.1863, 0.2915, 0.8702], ["Ti", 0.3755, 0.1417, 0.8222], ["Ti", 0.4167, 0.895, 0.7544], ["O", 0.8658, 0.159, 0.6331], ["Ti", 0.7261, 0.2792, 0.8165], ["O", 0.6415, 0.4786, 0.665], ["O", 0.7441, 0.8798, 0.7265], ["O", 0.8224, 0.739, 0.7664], ["O", 0.9222, 0.5823, 0.6748], ["B", 0.4711, 0.0861, 0.6463], ["O", 0.4999, 0.9374, 0.9599], ["N", 0.2008, 0.2122, 0.6548], ["O", 0.7259, 0.3021, 0.6293], ["O", 0.8294, 0.6939, 0.9653], ["O", 0.6267, 0.6639, 0.8681], ["O", 0.0278, 0.5466, 0.8623], ["O", 0.1744, 0.0008, 0.7436], ["O", 0.7947, 0.7794, 0.6625], ["O", 0.3431, 0.7513, 0.6879], ["B", 0.2068, 0.4975, 0.9491], ["O", 0.1484, 0.2499, 0.7301], ["O", 0.412, 0.1575, 0.6336], ["O", 0.0073, 0.1873, 0.9058], ["N", 0.1359, 0.4062, 0.8292], ["O", 0.3793, 0.2744, 0.7527], ["O", 0.4151, 0.4431, 0.9096], ["O", 0.9853, 0.0526, 0.7703], ["B", 0.7142, 0.6932, 0.9506], ["O", 0.1702, 0.9119, 0.6302], ["Ti", 0.8653, 0.3167, 0.6513], ["B", 0.2118, 0.4098, 0.8546], ["B", 0.3699, 0.4846, 0.7752], ["Ti", 0.9964, 0.1229, 0.6572], ["O", 0.9335, 0.0174, 0.6861], ["B", 0.0105, 0.5064, 0.934], ["Ti", 0.9998, 0.1871, 0.9455], ["O", 0.8937, 0.4564, 0.8119], ["O", 0.6392, 0.9963, 0.7006], ["Ti", 0.4882, 0.7833, 0.944], ["O", 0.4277, 0.8882, 0.7947], ["O", 0.8096, 0.6128, 0.8728], ["N", 0.9411, 0.7082, 0.6301], ["O", 0.1231, 0.5002, 0.9256], ["B", 0.1325, 0.9559, 0.7165], ["B", 0.3156, 0.8539, 0.8152], ["N", 0.3467, 0.1954, 0.9562], ["Ti", 0.4819, 0.6972, 0.8716], ["O", 0.2452, 0.3676, 0.7862], ["N", 0.7169, 0.1124, 0.8233], ["O", 0.6654, 0.3774, 0.9615]]}, "structure_after_r2scan": {"lattice_angstrom": [[9.567, 5.524, 0.0], [-9.567, 5.524, 0.0], [0.0, 0.0, 47.172]], "sites_fractional": [["Ga", 0.0, 0.5031, 0.5943], ["Ga", 0.1679, 0.8374, 0.5944], ["Ga", 0.0025, 0.9995, 0.5921], ["Ga", 0.1647, 0.3368, 0.5908], ["Ga", 0.3339, 0.6653, 0.5937], ["Ga", 0.3421, 0.1614, 0.5964], ["Ga", 0.4888, 0.4902, 0.5978], ["Ga", 0.6699, 0.833, 0.5948], ["Ga", 0.5021, 0.9949, 0.5935], ["Ga", 0.673, 0.3297, 0.5949], ["Ga", 0.8428, 0.6687, 0.5952], ["Ga", 0.8344, 0.1635, 0.5951], ["N", 0.1672, 0.669, 0.5818], ["N", 0.3381, 0.9983, 0.5806], ["N", 0.1749, 0.1681, 0.5822], ["N", 0.3349, 0.5018, 0.5797], ["N", 0.5033, 0.831, 0.5807], ["N", 0.5044, 0.3318, 0.5827], ["N", 0.6653, 0.6603, 0.5845], ["N", 0.8351, 0.9993, 0.5807], ["N", 0.6676, 0.1603, 0.5807], ["N", 0.8333, 0.4995, 0.5807], ["N", 0.0025, 0.8357, 0.5784], ["N", 0.9953, 0.3343, 0.5804], ["Ga", 0.1665, 0.6672, 0.5399], ["Ga", 0.3338, 1.0, 0.5396], ["Ga", 0.1686, 0.1663, 0.5399], ["Ga", 0.3348, 0.5012, 0.5391], ["Ga", 0.5006, 0.8334, 0.5395], ["Ga", 0.5008, 0.3335, 0.5407], ["Ga", 0.6663, 0.665, 0.5412], ["Ga", 0.8332, 0.0001, 0.5395], ["Ga", 0.6669, 0.1659, 0.5397], ["Ga", 0.8331, 0.5002, 0.5397], ["Ga", 0.0001, 0.8332, 0.5386], ["Ga", 0.9983, 0.3335, 0.5393], ["N", 0.0, 0.5, 0.5262], ["N", 0.1667, 0.8333, 0.5262], ["N", 0.0, 0.0, 0.5262], ["N", 0.1667, 0.3333, 0.5262], ["N", 0.3333, 0.6667, 0.5262], ["N", 0.3333, 0.1667, 0.5262], ["N", 0.5, 0.5, 0.5262], ["N", 0.6667, 0.8333, 0.5262], ["N", 0.5, 0.0, 0.5262], ["N", 0.6667, 0.3333, 0.5262], ["N", 0.8333, 0.6667, 0.5262], ["N", 0.8333, 0.1667, 0.5262], ["Ga", 0.0, 0.5, 0.4847], ["Ga", 0.1667, 0.8333, 0.4847], ["Ga", 0.0, 0.0, 0.4847], ["Ga", 0.1667, 0.3333, 0.4847], ["Ga", 0.3333, 0.6667, 0.4847], ["Ga", 0.3333, 0.1667, 0.4847], ["Ga", 0.5, 0.5, 0.4847], ["Ga", 0.6667, 0.8333, 0.4847], ["Ga", 0.5, 0.0, 0.4847], ["Ga", 0.6667, 0.3333, 0.4847], ["Ga", 0.8333, 0.6667, 0.4847], ["Ga", 0.8333, 0.1667, 0.4847], ["N", 0.1667, 0.6667, 0.4711], ["N", 0.3333, 1.0, 0.4711], ["N", 0.1667, 0.1667, 0.4711], ["N", 0.3333, 0.5, 0.4711], ["N", 0.5, 0.8333, 0.4711], ["N", 0.5, 0.3333, 0.4711], ["N", 0.6667, 0.6667, 0.4711], ["N", 0.8333, 1.0, 0.4711], ["N", 0.6667, 0.1667, 0.4711], ["N", 0.8333, 0.5, 0.4711], ["N", 0.0, 0.8333, 0.4711], ["N", 1.0, 0.3333, 0.4711], ["Ga", 0.1667, 0.6667, 0.4296], ["Ga", 0.3333, 1.0, 0.4296], ["Ga", 0.1667, 0.1667, 0.4296], ["Ga", 0.3333, 0.5, 0.4296], ["Ga", 0.5, 0.8333, 0.4296], ["Ga", 0.5, 0.3333, 0.4296], ["Ga", 0.6667, 0.6667, 0.4296], ["Ga", 0.8333, 1.0, 0.4296], ["Ga", 0.6667, 0.1667, 0.4296], ["Ga", 0.8333, 0.5, 0.4296], ["Ga", 0.0, 0.8333, 0.4296], ["Ga", 1.0, 0.3333, 0.4296], ["N", 0.0, 0.5, 0.4161], ["N", 0.1667, 0.8333, 0.4161], ["N", 0.0, 0.0, 0.4161], ["N", 0.1667, 0.3333, 0.4161], ["N", 0.3333, 0.6667, 0.4161], ["N", 0.3333, 0.1667, 0.4161], ["N", 0.5, 0.5, 0.4161], ["N", 0.6667, 0.8333, 0.4161], ["N", 0.5, 0.0, 0.4161], ["N", 0.6667, 0.3333, 0.4161], ["N", 0.8333, 0.6667, 0.4161], ["N", 0.8333, 0.1667, 0.4161], ["Ga", 0.0, 0.5, 0.3746], ["Ga", 0.1667, 0.8333, 0.3746], ["Ga", 0.0, 0.0, 0.3746], ["Ga", 0.1667, 0.3333, 0.3746], ["Ga", 0.3333, 0.6667, 0.3746], ["Ga", 0.3333, 0.1667, 0.3746], ["Ga", 0.5, 0.5, 0.3746], ["Ga", 0.6667, 0.8333, 0.3746], ["Ga", 0.5, 0.0, 0.3746], ["Ga", 0.6667, 0.3333, 0.3746], ["Ga", 0.8333, 0.6667, 0.3746], ["Ga", 0.8333, 0.1667, 0.3746], ["N", 0.1667, 0.6667, 0.361], ["N", 0.3333, 1.0, 0.361], ["N", 0.1667, 0.1667, 0.361], ["N", 0.3333, 0.5, 0.361], ["N", 0.5, 0.8333, 0.361], ["N", 0.5, 0.3333, 0.361], ["N", 0.6667, 0.6667, 0.361], ["N", 0.8333, 1.0, 0.361], ["N", 0.6667, 0.1667, 0.361], ["N", 0.8333, 0.5, 0.361], ["N", 0.0, 0.8333, 0.361], ["N", 1.0, 0.3333, 0.361], ["H", 0.3333, 1.0, 0.3394], ["H", 0.1667, 0.1667, 0.3394], ["H", 0.3333, 0.5, 0.3394], ["H", 0.5, 0.8333, 0.3394], ["H", 0.6667, 0.6667, 0.3394], ["H", 0.6667, 0.1667, 0.3394], ["H", 0.8333, 0.5, 0.3394], ["H", 0.0, 0.8333, 0.3394], ["H", 1.0, 0.3333, 0.3394], ["Ga", 0.9959, 0.5017, 0.9982], ["Ga", 0.1675, 0.8342, 0.0059], ["Ga", 0.0006, 0.0096, 0.9989], ["Ga", 0.1684, 0.3402, 0.9995], ["Ga", 0.3326, 0.6614, 0.9991], ["Ga", 0.3307, 0.1731, 0.997], ["Ga", 0.4964, 0.5003, 0.0055], ["Ga", 0.6663, 0.8275, 0.9977], ["Ga", 0.5004, 0.9925, 0.9973], ["Ga", 0.6627, 0.3361, 0.0004], ["Ga", 0.8323, 0.6704, 0.0036], ["Ga", 0.8314, 0.169, 0.9998], ["N", 0.1656, 0.6664, 0.0134], ["N", 0.336, 0.0039, 0.0111], ["N", 0.1675, 0.1715, 0.0135], ["N", 0.329, 0.5003, 0.0161], ["N", 0.5, 0.8289, 0.0133], ["N", 0.4962, 0.329, 0.0146], ["N", 0.6666, 0.6675, 0.0159], ["N", 0.8292, 0.9986, 0.0128], ["N", 0.6613, 0.166, 0.0118], ["N", 0.8309, 0.5013, 0.0143], ["N", 0.0028, 0.841, 0.0132], ["N", 0.9967, 0.3372, 0.0138], ["Ga", 0.1666, 0.6645, 0.0552], ["Ga", 0.3363, 0.0032, 0.0544], ["Ga", 0.1674, 0.1682, 0.0544], ["Ga", 0.3314, 0.4997, 0.0561], ["Ga", 0.5004, 0.8322, 0.0542], ["Ga", 0.4994, 0.3317, 0.0553], ["Ga", 0.6664, 0.6679, 0.0562], ["Ga", 0.8321, 0.9993, 0.0542], ["Ga", 0.6661, 0.1663, 0.0541], ["Ga", 0.8332, 0.4992, 0.0552], ["Ga", 0.9998, 0.8354, 0.0556], ["Ga", 0.9998, 0.3339, 0.0545], ["N", 0.0, 0.5, 0.0686], ["N", 0.1667, 0.8333, 0.0686], ["N", 0.0, 0.0, 0.0686], ["N", 0.1667, 0.3333, 0.0686], ["N", 0.3333, 0.6667, 0.0686], ["N", 0.3333, 0.1667, 0.0686], ["N", 0.5, 0.5, 0.0686], ["N", 0.6667, 0.8333, 0.0686], ["N", 0.5, 0.0, 0.0686], ["N", 0.6667, 0.3333, 0.0686], ["N", 0.8333, 0.6667, 0.0686], ["N", 0.8333, 0.1667, 0.0686], ["Ga", 0.0, 0.5, 0.1101], ["Ga", 0.1667, 0.8333, 0.1101], ["Ga", 0.0, 0.0, 0.1101], ["Ga", 0.1667, 0.3333, 0.1101], ["Ga", 0.3333, 0.6667, 0.1101], ["Ga", 0.3333, 0.1667, 0.1101], ["Ga", 0.5, 0.5, 0.1101], ["Ga", 0.6667, 0.8333, 0.1101], ["Ga", 0.5, 0.0, 0.1101], ["Ga", 0.6667, 0.3333, 0.1101], ["Ga", 0.8333, 0.6667, 0.1101], ["Ga", 0.8333, 0.1667, 0.1101], ["N", 0.1667, 0.6667, 0.1237], ["N", 0.3333, 1.0, 0.1237], ["N", 0.1667, 0.1667, 0.1237], ["N", 0.3333, 0.5, 0.1237], ["N", 0.5, 0.8333, 0.1237], ["N", 0.5, 0.3333, 0.1237], ["N", 0.6667, 0.6667, 0.1237], ["N", 0.8333, 1.0, 0.1237], ["N", 0.6667, 0.1667, 0.1237], ["N", 0.8333, 0.5, 0.1237], ["N", 0.0, 0.8333, 0.1237], ["N", 1.0, 0.3333, 0.1237], ["Ga", 0.1667, 0.6667, 0.1652], ["Ga", 0.3333, 1.0, 0.1652], ["Ga", 0.1667, 0.1667, 0.1652], ["Ga", 0.3333, 0.5, 0.1652], ["Ga", 0.5, 0.8333, 0.1652], ["Ga", 0.5, 0.3333, 0.1652], ["Ga", 0.6667, 0.6667, 0.1652], ["Ga", 0.8333, 1.0, 0.1652], ["Ga", 0.6667, 0.1667, 0.1652], ["Ga", 0.8333, 0.5, 0.1652], ["Ga", 0.0, 0.8333, 0.1652], ["Ga", 1.0, 0.3333, 0.1652], ["N", 0.0, 0.5, 0.1787], ["N", 0.1667, 0.8333, 0.1787], ["N", 0.0, 0.0, 0.1787], ["N", 0.1667, 0.3333, 0.1787], ["N", 0.3333, 0.6667, 0.1787], ["N", 0.3333, 0.1667, 0.1787], ["N", 0.5, 0.5, 0.1787], ["N", 0.6667, 0.8333, 0.1787], ["N", 0.5, 0.0, 0.1787], ["N", 0.6667, 0.3333, 0.1787], ["N", 0.8333, 0.6667, 0.1787], ["N", 0.8333, 0.1667, 0.1787], ["Ga", 0.0, 0.5, 0.2202], ["Ga", 0.1667, 0.8333, 0.2202], ["Ga", 0.0, 0.0, 0.2202], ["Ga", 0.1667, 0.3333, 0.2202], ["Ga", 0.3333, 0.6667, 0.2202], ["Ga", 0.3333, 0.1667, 0.2202], ["Ga", 0.5, 0.5, 0.2202], ["Ga", 0.6667, 0.8333, 0.2202], ["Ga", 0.5, 0.0, 0.2202], ["Ga", 0.6667, 0.3333, 0.2202], ["Ga", 0.8333, 0.6667, 0.2202], ["Ga", 0.8333, 0.1667, 0.2202], ["N", 0.1667, 0.6667, 0.2338], ["N", 0.3333, 1.0, 0.2338], ["N", 0.1667, 0.1667, 0.2338], ["N", 0.3333, 0.5, 0.2338], ["N", 0.5, 0.8333, 0.2338], ["N", 0.5, 0.3333, 0.2338], ["N", 0.6667, 0.6667, 0.2338], ["N", 0.8333, 1.0, 0.2338], ["N", 0.6667, 0.1667, 0.2338], ["N", 0.8333, 0.5, 0.2338], ["N", 0.0, 0.8333, 0.2338], ["N", 1.0, 0.3333, 0.2338], ["H", 0.3333, 1.0, 0.2554], ["H", 0.1667, 0.1667, 0.2554], ["H", 0.3333, 0.5, 0.2554], ["H", 0.5, 0.8333, 0.2554], ["H", 0.6667, 0.6667, 0.2554], ["H", 0.6667, 0.1667, 0.2554], ["H", 0.8333, 0.5, 0.2554], ["H", 0.0, 0.8333, 0.2554], ["H", 1.0, 0.3333, 0.2554], ["O", 0.6928, 0.5125, 0.7714], ["N", 0.3177, 0.6351, 0.9592], ["O", 0.7156, 0.3271, 0.8602], ["O", 0.4743, 0.4848, 0.9679], ["N", 0.3882, 0.5441, 0.7469], ["O", 0.9865, 0.9631, 0.6315], ["O", 0.5244, 0.8361, 0.7377], ["B", 0.0284, 0.8597, 0.6339], ["Ti", 0.3788, 0.3008, 0.8886], ["N", 0.26, 0.7528, 0.7473], ["Ti", 0.8692, 0.4862, 0.8701], ["O", 0.2216, 0.7458, 0.8183], ["B", 0.1168, 0.2145, 0.8955], ["O", 0.1028, 0.4955, 0.7867], ["O", 0.7592, 0.6374, 0.7155], ["N", 0.1181, 0.5024, 0.7245], ["B", 0.1622, 0.4268, 0.801], ["O", 0.3406, 0.6855, 0.6322], ["O", 0.7348, 0.0446, 0.7721], ["Ti", 0.3479, 0.3795, 0.7266], ["Ti", 0.0898, 0.5929, 0.7548], ["B", 0.6792, 0.7797, 0.6563], ["Ti", 0.628, 0.1747, 0.7055], ["Ti", 0.8462, 0.8206, 0.7026], ["O", 0.0052, 0.2894, 0.6784], ["O", 0.2399, 0.1235, 0.8014], ["O", 0.5309, 0.8319, 0.8442], ["Ti", 0.7588, 0.4908, 0.6949], ["O", 0.2325, 0.0239, 0.6974], ["O", 0.6611, 0.8515, 0.6339], ["O", 0.4971, 0.9878, 0.6344], ["O", 0.4934, 0.1134, 0.6756], ["N", 0.4077, 0.4315, 0.6353], ["O", 0.4253, 0.3252, 0.6955], ["B", 0.7252, 0.6401, 0.8588], ["Ti", 0.1995, 0.1535, 0.7666], ["B", 0.2464, 0.1595, 0.9357], ["Ti", 0.6263, 0.9488, 0.8149], ["B", 0.647, 0.9189, 0.7227], ["O", 0.8439, 0.1813, 0.9611], ["O", 0.3547, 0.9843, 0.834], ["O", 0.8825, 0.2249, 0.7403], ["Ti", 0.608, 0.2925, 0.7636], ["N", 0.7746, 0.3072, 0.6863], ["N", 0.7555, 0.2782, 0.7759], ["Ti", 0.321, 0.6339, 0.7192], ["Ti", 0.0901, 0.564, 0.8306], ["N", 0.2011, 0.1615, 0.9088], ["B", 0.7947, 0.1847, 0.7635], ["N", 0.9664, 0.5356, 0.9601], ["N", 0.1501, 0.365, 0.9606], ["O", 0.1525, 0.3498, 0.629], ["O", 0.9301, 0.6082, 0.7536], ["Ti", 0.8035, 0.5219, 0.9431], ["Ti", 0.4825, 0.5028, 0.671], ["B", 0.2585, 0.337, 0.6409], ["O", 0.714, 0.8409, 0.8007], ["O", 0.016, 0.0555, 0.961], ["N", 0.6482, 0.7732, 0.9583], ["O", 0.5099, 0.0957, 0.7449], ["Ti", 0.4943, 0.3971, 0.9396], ["N", 0.5544, 0.7, 0.6721], ["O", 0.4771, 0.7747, 0.9048], ["O", 0.551, 0.2554, 0.8046], ["Ti", 0.6657, 0.6452, 0.7962], ["O", 0.6501, 0.3436, 0.7249], ["Ti", 0.4593, 0.7973, 0.6571], ["O", 0.0143, 0.8565, 0.7159], ["O", 0.5003, 0.2796, 0.9075], ["O", 0.9827, 0.5091, 0.6346], ["Ti", 0.3317, 0.1668, 0.674], ["O", 0.8992, 0.4863, 0.9121], ["B", 0.9504, 0.6075, 0.6473], ["O", 0.4053, 0.2806, 0.8499], ["Ti", 0.827, 0.9319, 0.7685], ["Ti", 0.0331, 0.3104, 0.7167], ["B", 0.8195, 0.6222, 0.7606], ["O", 0.7133, 0.6149, 0.8297], ["O", 0.3311, 0.4899, 0.6953], ["O", 0.6746, 0.5876, 0.9293], ["O", 0.4782, 0.5643, 0.7951], ["O", 0.3355, 0.5369, 0.8625], ["O", 0.1813, 0.2958, 0.8711], ["Ti", 0.3849, 0.1593, 0.8243], ["Ti", 0.4271, 0.9079, 0.7562], ["O", 0.8654, 0.1628, 0.6343], ["Ti", 0.7303, 0.2863, 0.8218], ["O", 0.6461, 0.4886, 0.6683], ["O", 0.756, 0.8915, 0.7288], ["O", 0.8272, 0.7497, 0.7687], ["O", 0.9289, 0.5911, 0.6758], ["B", 0.4763, 0.0879, 0.6468], ["O", 0.4988, 0.9391, 0.9602], ["N", 0.2072, 0.2125, 0.6581], ["O", 0.7217, 0.304, 0.6308], ["O", 0.8249, 0.6914, 0.9645], ["O", 0.644, 0.6811, 0.8719], ["O", 0.0664, 0.5686, 0.8673], ["O", 0.192, 0.0093, 0.747], ["O", 0.7997, 0.7889, 0.6653], ["O", 0.3591, 0.7601, 0.689], ["B", 0.2039, 0.5026, 0.949], ["O", 0.1583, 0.2547, 0.7316], ["O", 0.4115, 0.1551, 0.6346], ["O", 0.9958, 0.1958, 0.9055], ["N", 0.1429, 0.4187, 0.8305], ["O", 0.3889, 0.2889, 0.7554], ["O", 0.4089, 0.445, 0.9115], ["O", 0.9969, 0.063, 0.7726], ["B", 0.7082, 0.691, 0.9505], ["O", 0.1682, 0.907, 0.6309], ["Ti", 0.8639, 0.3195, 0.6524], ["B", 0.2183, 0.4157, 0.8552], ["B", 0.3731, 0.5007, 0.7756], ["Ti", 0.0036, 0.131, 0.6584], ["O", 0.9475, 0.0275, 0.6879], ["B", 0.0065, 0.5101, 0.9326], ["Ti", 0.9955, 0.1942, 0.9453], ["O", 0.8985, 0.4756, 0.826], ["O", 0.6581, 0.0176, 0.7046], ["Ti", 0.4848, 0.7851, 0.9439], ["O", 0.4425, 0.9068, 0.7966], ["O", 0.8234, 0.6217, 0.8723], ["N", 0.9362, 0.7087, 0.6309], ["O", 0.1224, 0.5066, 0.9256], ["B", 0.1461, 0.9626, 0.7199], ["B", 0.3334, 0.8741, 0.8178], ["N", 0.3355, 0.1969, 0.9572], ["Ti", 0.4905, 0.7025, 0.8723], ["O", 0.2452, 0.3874, 0.7859], ["N", 0.7243, 0.1225, 0.8272], ["O", 0.6608, 0.3765, 0.9609]]}, "definitions": "The barrier for holes is the channel's valence edge less the insulator's, and that for electrons is the insulator's conduction edge less the channel's. By our own rule, the glass's valence edge passes over one filled level for every 20 anions, which in oxides usually puts it 0.2 to 0.7 eV under the highest, and with nitrogen can put it further. Its conduction edge passes over up to as many empty levels that are spread over fewer than ten atoms.", "run_times": ["r²SCAN and HSE06 on the channel's crystal (4 atoms): 11 s on 16 vCPUs (Intel Xeon).", "melt, quench and vibrations of the glass with PET-MAD, 6 runs (119 atoms): 1,343 to 1,456 s each on 4 vCPUs (Intel Xeon).", "r²SCAN relaxation of the glass in the DFT code, 6 runs (119 atoms): 259 to 943 s each on 16 vCPUs (AMD EPYC, Intel Xeon).", "levels of the glass in the DFT code, once with HSE06 and twice with dielectric-dependent PBE0, 6 runs (119 atoms): 403 to 967 s each on 16 vCPUs (AMD EPYC, Intel Xeon).", "melt and quench of the insulator on the channel with PET-MAD, 10 runs (300 atoms): 793 to 1,787 s each on 16 vCPUs (AMD EPYC, Intel Xeon).", "r²SCAN relaxation of the stack in the DFT code, 10 runs (390 atoms): 435 to 872 s each on 16 vCPUs (AMD EPYC, Intel Xeon)."]}